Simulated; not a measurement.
{"formula": "MgTiCoRh", "space_group": "F-43m", "property": "plasma frequency and Fermi velocity", "method": {"name": "r²SCAN", "program": "The DFT code and BoltzTraP2 26.3.1", "known_error": "In our tests on 28 metals, its plasma frequencies missed the measured ones by 13% in the median and were mostly too high, most of all in the magnets Fe and FeSn, at 1.7 and 2.6 times the measured."}, "notes": ["BoltzTraP2 interpolated the bands from 1088 irreducible k-points. The sums over the Fermi surface are at 300 K, without spin–orbit coupling, averaged over magnetic domains. The plasma frequency is Drude's, unscreened. All electrons are taken to have one mean free path λ, which isn't calculated. Correlations that make electrons heavier are left out.", "These are the figures of the magnetic order that is given, and can change much with that order.", "The remaining notes are on the crystal's structure and ground state.", "r²SCAN puts the magnetic metals Cr, Fe and Co too low in energy beside many of their compounds, so one that has been made can seem unstable, most of all where that element is among its competing phases.", "r²SCAN can give a metal moments that are too large, or that the real one lacks, and can choose the wrong order."], "structure": {"cell": {"a": 6.053}, "sites": [["Mg", "4a", 0, 0, 0], ["Ti", "4b", 0.5, 0.5, 0.5], ["Co", "4c", 0.25, 0.25, 0.25], ["Rh", "4d", 0.75, 0.75, 0.75]], "relaxed_in": "r²SCAN", "starting_structure": "a calculated one from the Alexandria database"}, "values": {"plasma_frequency_eV": 3.21, "rms_fermi_velocity_1e5_m_per_s": 3.95, "resistivity_times_mean_free_path_1e-16_ohm_m2": 20.6}, "ground_state": {"method": "r²SCAN", "program": "dft", "energy_above_hull_meV_per_atom": 74, "magnetic_order": "antiferromagnetic"}, "notes_on_the_results": {"notes": ["On their own k-mesh, these sums have 0.35 states per eV and atom at the Fermi level."]}, "run_times": {"this_property": ["r²SCAN single point with band energies, 8 runs (8 atoms, 768 k-points, spin-polarised): from 16 s (bands at 75 k-points) to 32 s (bands at 320 k-points) on 16 vCPUs (AMD EPYC), summing to 3.6 min.", "BoltzTraP2, band interpolation and Boltzmann transport, 4 runs (8 atoms, 12 bands): from 5 s (75 irreducible k-points) to 15 s (1,088 irreducible k-points) on 4 vCPUs (AMD EPYC), summing to 35 s.", "Together these used 60 vCPU-minutes."]}}